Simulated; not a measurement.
{"formula": "BaCa4Ag5", "space_group": "P4/mmm", "property": "plasma frequency and Fermi velocity", "method": {"name": "r²SCAN", "program": "The DFT code and BoltzTraP2 26.3.1", "known_error": "In our tests on 28 metals, its plasma frequencies missed the measured ones by 13% in the median and were mostly too high, most of all in the magnets Fe and FeSn, at 1.7 and 2.6 times the measured."}, "notes": ["BoltzTraP2 interpolated the bands from 1296 irreducible k-points. The sums over the Fermi surface are at 300 K, without spin–orbit coupling. The plasma frequency is Drude's, unscreened. All electrons are taken to have one mean free path λ, which isn't calculated. Correlations that make electrons heavier are left out."], "values": {"plasma_frequency_eV": 4.69, "rms_fermi_velocity_1e5_m_per_s": 5.69, "resistivity_times_mean_free_path_1e-16_ohm_m2": 14.4, "lowest_plasma_frequency_eV": 4.26, "highest_plasma_frequency_eV": 4.89, "resistivity_times_mean_free_path_along_best_axis_1e-16_ohm_m2": 12.9, "resistivity_times_mean_free_path_along_worst_axis_1e-16_ohm_m2": 18.5}, "structure": {"cell": {"a": 3.774, "c": 18.677}, "sites": [["Ba", "1a", 0, 0, 0], ["Ca", "2g", 0, 0, 0.2119], ["Ca", "2g", 0, 0, 0.4041], ["Ag", "1d", 0.5, 0.5, 0.5], ["Ag", "2h", 0.5, 0.5, 0.1235], ["Ag", "2h", 0.5, 0.5, 0.3065]], "relaxed_in": "r²SCAN", "starting_structure": "a calculated one from the Alexandria database"}, "ground_state": {"method": "r²SCAN", "program": "dft", "energy_above_hull_meV_per_atom": 39, "magnetic_order": "none"}, "notes_on_the_results": {"notes": ["The plasma frequency is 4.89 eV in the ab plane and 4.26 along c, with a root mean square of 4.69. On their own k-mesh, these sums have 0.69 states per eV and atom at the Fermi level.", "The resistivity times λ is 12.9 × 10⁻¹⁶ Ω m² in the ab plane and 18.5 along c, with a harmonic mean of 14.4."]}, "run_times": {"this_property": ["r²SCAN single point with band energies (10 atoms, 256 k-points, bands at 44 k-points): 25 s on 4 vCPUs (AMD EPYC).", "r²SCAN single point with band energies, 9 runs (10 atoms, 256 k-points): from 13 s (bands at 98 k-points) to 23 s (bands at 507 k-points) on 16 vCPUs (AMD EPYC), summing to 2.8 min.", "BoltzTraP2, band interpolation and Boltzmann transport, 5 runs (10 atoms, 9 bands): from 8 s (44 irreducible k-points) to 23 s (1,296 irreducible k-points) on 4 vCPUs (AMD EPYC), summing to 64 s.", "Together these used 50 vCPU-minutes."]}}